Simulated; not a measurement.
{"formula": "TlOsO3", "space_group": "R-3", "property": "relaxed structure and formation energy", "method": {"name": "r²SCAN+rVV10", "program": "our DFT code", "known_error": "On layered crystals in our tests, it missed measured formation enthalpies by 0.08 eV per atom and volumes by 1.9% on average. Its competing phases and elements may have used any of our builds. Put on one zero, their energies agreed within 0.13 meV per atom in nine of ten, but about one magnetic run in fifty ended in another state."}, "notes": ["A learned potential took the relaxation's first steps, and DFT finished it. No distortion of lower symmetry was looked for, except any that an order of spins or orbitals brings, so the crystal may be unstable against one.", "The values with spin–orbit coupling rest on a further run, with no atom moved and the spins started along c. All the others leave it out. In our tests on six compounds, our DFT code and VASP differed by 0.01 eV per atom on average in the coupling's effect on the formation energy.", "The hull is built from a list of measured and predicted phases of these elements, in the same method. Most of those were relaxed by a learned potential and then loosely by DFT, which in a few left the potential's cell as it was.", "In our tests the cohesive energies of 22 transition metals missed by 0.4 eV per atom on average, and a compound carries its elements' errors in proportion.", "Without spin–orbit coupling, which lowers free atoms of Tl, Pb, Bi and Po, the cohesive energy is too high.", "The formation energy is relative to hcp Tl, hcp Os and O₂ molecules.", "Without a U, the gap in r²SCAN+rVV10 of a compound with moments on an open d shell can be several times too narrow.", "With spin–orbit coupling a gap in r²SCAN+rVV10 is usually too narrow, so it needn't be nearer the real one than the gap without.", "The magnetic orders were compared without spin–orbit coupling, which is strong on Os, and can change which is lowest.", "r²SCAN+rVV10 can choose the wrong magnetic order, or give one to a crystal that really has none."], "values": {"formation_energy_eV_per_atom": -1.045, "energy_above_hull_meV_per_atom": 50, "cohesive_energy_eV_per_atom": 4.94, "band_gap_eV": 1.12, "gap_is_direct": false, "least_direct_gap_eV": 1.14, "density_g_per_cm3": 9.04, "volume_Å3_per_atom": 16.26, "magnetic_order": "antiferromagnetic", "kind_of_order_is_decided_in_this_method": true, "net_moment_μB_per_formula_unit": 0.0, "formation_energy_with_spin_orbit_eV_per_atom": -1.02, "band_gap_with_spin_orbit_eV": 0.81, "dimensions_of_bonding": 2, "is_polar": false, "nearest_neighbours_Å": {"Os–O": 1.96, "Tl–O": 2.51}, "neighbours": {"Tl": "3 O at 2.51 Å [TlO₃ trigonal pyramid]", "Os": "6 O at 1.96 Å [OsO₆ octahedron, angles 77 to 96°]", "O": "2 Os at 1.96 Å (103° apart) and 1 Tl at 2.51 Å"}, "shortest_distances_of_other_pairs_Å": {"Os–Os": 3.07, "Tl–Tl": 3.47, "Tl–Os": 3.96}, "lowest_mixture_of_other_formulas": [{"formula": "Tl8Os8O25", "space_group": "P1", "share_of_atoms": 0.976, "formation_energy_eV_per_atom": -1.11, "structure_is_by_analogy": true}, {"formula": "Tl2O", "space_group": "R-3m", "share_of_atoms": 0.014, "formation_energy_eV_per_atom": -0.68, "structure_is_from": "the Materials Project"}, {"formula": "Os", "share_of_atoms": 0.009}], "energy_above_that_mixture_meV_per_atom": 48}, "structure": {"cell": {"a": 5.313, "c": 19.95}, "sites": [["Tl", "6c", 0, 0, 0.1259], ["Os", "6c", 0, 0, 0.3334], ["O", "18f", 0, 0.3821, 0.9477]], "relaxed_in": "r²SCAN+rVV10", "before_relaxation": {"source": "a calculated one, made by putting other elements into a structure from the Materials Project or the Crystallography Open Database and relaxing it with the learned potential PET-OMat", "space_group": "R-3", "cell": {"a": 5.429, "c": 21.193}, "sites": [["Tl", "6c", 0, 0, 0.1177], ["Os", "6c", 0, 0, 0.3334], ["O", "18f", 0.0002, 0.3888, 0.9512]]}}, "notes_on_the_results": {"notes": ["Through its 3 O, Tl shares corners with 6 Os. Through its 6 O, Os shares edges with 3 Os, and corners with 6 Tl.", "The strongest bonds, judged by their lengths, form layers, and the shortest contact between those is Tl–Tl at 3.47 Å.", "The crystal lies 50 meV per atom above another structure of this formula, one built by analogy with a form of TlNbO₃, in space group Cc. That structure has a formation energy of −1.096 eV per atom and 13.8 Å³ per atom, and is listed with 40 atoms in its primitive cell. On its own mesh of k-points, that structure's gap is zero in r²SCAN+rVV10 (a full calculation may find another magnetic order, and a gap that differs by about 1 eV).", "The band gap is indirect, from a point near k = (0.32, 0.29, 0.75) to a point near k = (0.57, −0.21, 0.21). At their nearest, the two edges' k-points lie 0.14 Å⁻¹ apart. The least direct gap lies at a point near k = (0.33, 0.29, 0.87). Here k is in the reciprocal axes of the conventional cell."]}, "run_times": {"relaxation_and_ground_state": ["Our DFT code, r²SCAN+rVV10 single point, 6 runs (10 atoms): from 9 s to 17 s (both of those: 81 k-points, spin-polarised) on 4 vCPUs (Intel Xeon), summing to 74 s.", "Our DFT code, r²SCAN+rVV10 single point, 22 runs (spin-polarised): from 3 s (10 atoms, 196 k-points, light settings) to 26 s (20 atoms, 100 k-points, light settings) on 16 vCPUs, summing to 3.9 min.", "Our DFT code, r²SCAN+rVV10 relaxation, 16 runs (spin-polarised): from 10 s (10 atoms, 245 k-points, 2 steps) to 1.7 min (10 atoms, 280 k-points, 9 steps) on 16 vCPUs, summing to 8.7 min.", "Our DFT code, r²SCAN+rVV10 single point with band energies, 3 runs (10 atoms, 245 k-points, spin-polarised): from 13 s (bands at 70 k-points) to 15 s (bands at 31 k-points) on 16 vCPUs (Intel Xeon), summing to 42 s.", "Our DFT code, r²SCAN+rVV10 single point with band energies (10 atoms, 49 k-points, bands at 13 k-points, spin-polarised): 17 s on 4 vCPUs (Intel Xeon).", "Our DFT code, r²SCAN+rVV10+SOC single point with band energies, 2 runs (10 atoms, 49 k-points): 12 s (bands at 13 k-points) and 28 s (with a search for the band edges over many further k-points) on 16 vCPUs (Intel Xeon).", "Together these used 3.8 vCPU-hours."]}}